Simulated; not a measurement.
{"formula": "Li5ReO5", "space_group": "C2/m", "property": "orbital make-up of the electronic states", "method": {"name": "r²SCAN, with Löwdin's projections of the states", "program": "our DFT code", "known_error": "In our tests on 61 crystals, our DFT code and VASP agreed within 0.05 eV on a centre and 1 point on a share nine times in ten, but another choice of orbitals often changes a share by 10 to 60% of itself, and typically moves a centre by 0.1 eV, or by 0.3 for an early metal's d and 0.7 for a metal's p."}, "notes": ["Our DFT code projects the states on free atoms' orbitals, made orthogonal by Löwdin's method, and our own script averages over energy, so counts and shares are approximate.", "A shell's centre is the mean energy of the middle 80% of its filled states, over all its element's atoms, and its marks are the means around their 10% and 90% points. Its count includes its share of the bonds, so a formally empty shell has one too.", "What a shell has below the lowest energy that is counted, as in the 2s bands of N, O and F, is left out, so its count can be short.", "Energies are from the valence-band top, and states are counted down to −12 eV. A shell may have gaps between its marks, so its centre is a mean and needn't be a level. Weight in a distant band can pull a mark far out, and the centre too.", "The shares of the highest filled and the lowest empty state are means over any states that are degenerate with them. Those within 0.3 eV can differ, since a flatter band nearby can outweigh that state.", "The rest of the states lies in shells that aren't named, such as most elements' outer s, or in no orbital, as between the atoms. Most metals' empty p shells aren't projected on, so their neighbours' counts and shares take in part of that weight.", "These states are calculated without spin–orbit coupling, which would split Re 5d, and could mix or swap the make-up of the band edges.", "The remaining notes are on the crystal's structure and ground state.", "The ground state's two gaps alone don't show whether spin–orbit coupling has inverted the bands.", "The magnetic orders were compared without spin–orbit coupling, which is strong on Re, and can change which is lowest.", "r²SCAN can choose the wrong magnetic order, or give one to a crystal that really has none."], "caution": "The crystal's structure or ground state is in some doubt; see the notes after the results.", "values": {"filled_shells": {"Re 5d": {"electrons_per_atom": 4.4, "centre_eV": -5.06, "lower_mark_eV": -7.4, "upper_mark_eV": -0.2}, "O 2p": {"electrons_per_atom": 5.2, "centre_eV": -4.63, "lower_mark_eV": -6.9, "upper_mark_eV": -2.9}}, "shares_within_0.3_eV_of_the_valence_band_top_percent": {"Re 5d": 59, "O 2p": 36, "the rest": 5}, "shares_within_0.3_eV_of_the_conduction_band_bottom_percent": {"Re 5d": 60, "O 2p": 31, "the rest": 9}, "shares_of_the_highest_filled_state_percent": {"Re 5d": 58, "O 2p": 36, "the rest": 6}, "shares_of_the_lowest_empty_state_percent": {"Re 5d": 60, "O 2p": 23, "the rest": 17}}, "structure": {"cell": {"a": 9.588, "b": 3.944, "c": 5.729, "beta": 108.44}, "sites": [["Li", "2a", 0, 0, 0], ["Li", "4i", 0.2911, 0, 0.1578], ["Li", "4i", 0.3113, 0, 0.6377], ["Re", "2c", 0, 0, 0.5], ["O", "2d", 0, 0.5, 0.5], ["O", "4i", 0.1465, 0, 0.3268], ["O", "4i", 0.155, 0, 0.8182]], "relaxed_in": "r²SCAN", "starting_structure": "a calculated one from the Open Quantum Materials Database"}, "ground_state": {"method": "r²SCAN", "program": "our DFT code", "energy_above_hull_meV_per_atom": 41, "magnetic_order": "antiferromagnetic"}, "notes_on_the_results": {"notes": ["The remaining notes are on the crystal's structure and ground state.", "Against the structure on which the magnetic orders were first compared, the lowest one's relaxation strains the crystal by up to 2.5% and shifts atoms by up to 0.09 Å.", "Without a U, the gap in r²SCAN of a compound with moments on an open d shell can be several times too narrow."]}, "run_times": {"this_property": ["Our DFT code, r²SCAN single point with density of states (22 atoms, 150 k-points, 1,080-point k-mesh for the density of states, spin-polarised): 64 s on 16 vCPUs (Intel Xeon)."]}}